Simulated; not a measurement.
{"formula": "Cs5Rb2Au5", "space_group": "C2/m", "property": "Mössbauer parameters", "of": {"nucleus": "197Au"}, "method": {"name": "r²SCAN", "program": "dft", "known_error": "Those of linear gold(I) were 11 to 38% too small, and those of square-planar gold(III) up to 1.9 mm/s off, most of all where the measured one is near zero."}, "notes": ["Spin–orbit coupling is left out, which can move the gradients at and beside Au. In our tests it moved some heavy elements' by next to nothing, and Bi's in Bi₂Se₃ by over half.", "Where the asymmetry is near 1, the signs and Vzz's axis say little.", "The line was fitted to shifts from −1.47 to +2.45 mm/s, so one outside that range may be further off."], "structure": {"cell": {"a": 16.785, "b": 4.932, "c": 14.835, "beta": 106.04}, "sites": [["Cs", "2a", 0, 0, 0], ["Cs", "4i", 0.1587, 0, 0.5489], ["Cs", "4i", 0.2411, 0, 0.849], ["Rb", "4i", 0.464, 0, 0.716], ["Au", "2d", 0, 0.5, 0.5], ["Au", "4i", 0.1892, 0, 0.308], ["Au", "4i", 0.3813, 0, 0.0778]], "relaxed_in": "r²SCAN", "starting_structure": "a calculated one from the Alexandria database"}, "values": {"sites": {"Au1": {"isomer_shift_mm_per_s": null, "quadrupole_splitting_mm_per_s": -0.82, "Vzz_1e21_V_per_m2": -7.72, "asymmetry": 0.12, "Vzz_axis": "at 31° to its shortest bond (to Rb)"}, "Au2": {"isomer_shift_mm_per_s": null, "quadrupole_splitting_mm_per_s": 0.41, "Vzz_1e21_V_per_m2": 3.32, "asymmetry": 1.0}, "Au3": {"isomer_shift_mm_per_s": null, "quadrupole_splitting_mm_per_s": -0.26, "Vzz_1e21_V_per_m2": -2.38, "asymmetry": 0.41, "Vzz_axis": "at 31° to its shortest bond (to Rb)"}}}, "ground_state": {"method": "r²SCAN", "program": "dft", "energy_above_hull_meV_per_atom": 51, "magnetic_order": "none"}, "notes_on_the_results": {"notes": ["The parameters are for atoms at rest. Velocities are for the γ ray of 77.3 keV. The splitting has the sign of eQVzz, for the ground level's tabulated quadrupole moment Q of +547 mb (Stone, IAEA, INDC(NDS)-0833, 2021). A site's number counts its element's sites in the structure's order.", "At Au1 the isomer shift comes out as +8.21 mm/s.", "At Au2 the isomer shift comes out as +7.72 mm/s.", "At Au2 the asymmetry is so near 1 that the quadrupole splitting and Vzz have no sign.", "At Au3 the isomer shift comes out as +8.41 mm/s.", "By Löwdin's projections in the DFT code, Au1's d orbitals hold 9.85 electrons, and dxy + dx²−y² − (dxz + dyz)/2 − dz² is −0.02, with z along the axis of Vzz; Au2's d orbitals hold 9.87 electrons, and dxy + dx²−y² − (dxz + dyz)/2 − dz² is −0.01, with z along the axis of Vzz; Au3's d orbitals hold 9.84 electrons, and dxy + dx²−y² − (dxz + dyz)/2 − dz² is −0.01, with z along the axis of Vzz. These counts move charge from anions to cations, so they compare only between sites with like neighbours, and to about 0.03 electron. A positive imbalance makes Vzz more positive, but uneven p orbitals, which aren't counted, often outweigh it.", "The isomer shift is against a source in Pt, from the density at the nucleus by a straight line that is fitted to the measured shifts of 12 sites. It misses those by nearly a fifth of their range, so the shift isn't given as a value."]}, "run_times": {"this_property": ["r²SCAN single point with electric field gradients (12 atoms, 400 k-points): 43 s on 16 vCPUs (Intel Xeon).", "r²SCAN single point with electric field gradients on a coarser k-mesh as a check (12 atoms, 160 k-points): 75 s on 4 vCPUs (Intel Xeon).", "r²SCAN single point (12 atoms, 160 k-points): 1.7 min on 16 vCPUs (Intel Xeon).", "Together these used 44 vCPU-minutes."]}}